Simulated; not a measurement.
{"formula": "CaGeO3", "space_group": "P-1", "property": "point defect", "of": {"defect": "F on O's site", "site": ["O", "2i", 0.3617, 0.8837, 0.6165]}, "method": {"name": "HSE06 supercell at one k-point, with the atoms held where r²SCAN left them after a search in PBEsol, and corrected for its size", "program": "VASP 6.6.1, with our DFT code for the band gap and the permittivities, and pydefect 0.10.1 for the correction"}, "notes": ["Only the nearest neighbours are listed, so longer bonds may be left out.", "The remaining notes are on the crystal's structure and ground state.", "A crystal with this formula and space group has been made, but this one began from another, predicted structure, and needn't have the same arrangement of atoms.", "The gap in r²SCAN is typically 20 to 30% too narrow, by our tests."], "caution": "Some of these results are doubtful; see the notes after them.", "values": {"host_band_gap_eV": 5.22, "stable_charges": [1, -1], "transition_levels": [{"charges": "+1/-1", "above_valence_band_eV": 3.81, "below_conduction_band_eV": 1.42}]}, "structure": {"cell": {"a": 6.835, "b": 6.846, "c": 9.399, "alpha": 84.84, "beta": 70.65, "gamma": 77.32}, "sites": [["Ca", "2i", 0.0652, 0.4325, 0.1678], ["Ca", "2i", 0.2436, 0.2746, 0.4924], ["Ca", "2i", 0.2821, 0.8932, 0.8681], ["Ge", "2i", 0.1505, 0.9091, 0.2162], ["Ge", "2i", 0.2781, 0.7748, 0.4965], ["Ge", "2i", 0.4786, 0.4427, 0.8093], ["O", "2i", 0.0288, 0.2451, 0.7408], ["O", "2i", 0.0905, 0.1015, 0.0964], ["O", "2i", 0.0947, 0.6247, 0.5651], ["O", "2i", 0.1984, 0.9793, 0.3776], ["O", "2i", 0.2246, 0.5455, 0.9171], ["O", "2i", 0.3617, 0.8837, 0.6165], ["O", "2i", 0.3737, 0.3717, 0.2286], ["O", "2i", 0.4096, 0.7788, 0.104], ["O", "2i", 0.4803, 0.358, 0.634]], "relaxed_in": "r²SCAN", "starting_structure": "a calculated one from the Alexandria database"}, "ground_state": {"method": "r²SCAN", "program": "our DFT code", "energy_above_hull_meV_per_atom": 21, "magnetic_order": "none"}, "notes_on_the_results": {"notes": ["Charges from +1 to −1 were calculated, in a supercell of 90 atoms whose images lie 10.7 Å apart. There, at one mean-value k-point, away from Γ, VASP relaxed 13 defect structures with PBEsol, and then, with r²SCAN, the best at each charge that the defect held. A relaxation stops, often at its first step in the second functional, once it is predicted to gain under 4 meV more in the first or 8 meV in the second, and that gain is counted. One that runs out of steps may have up to 50 meV left. The size correction (after Kumagai and Oba) uses a static permittivity of 8.3 to 14.5 by axis. Of three sites it is on the one that is lowest at a charge of +1, by 0.23 and 1.00 eV in PBEsol. Its other charges were started only there, and on another site its levels may differ. Of the nine sites that O has, only three were calculated.", "VASP then ran HSE06 on three of the defect's structures and on the perfect cell, with the atoms held. Those are the states that were stable in r²SCAN or might become so, and the hybrid hasn't tested any other charge. The valence-band top is the perfect cell's highest level, moved by r²SCAN's step from its k-point to the true top, and the gap of 5.2 eV is HSE06's by our DFT code.", "As the Fermi level rises through the gap, the defect's charge goes from +1 to −1. (+1/−1) lies 3.81 eV above the valence-band top and 1.42 eV below the conduction-band bottom. It takes more than one electron at once (negative U), and there the charge 0 lies 0.55 eV higher.", "Counting from the valence-band top, the study from r²SCAN's energies, in the same gap, has (+1/−1) at 3.71 eV.", "At a charge of +1, it has 1 Ge at 1.80 Å and 2 Ca at 2.39 to 2.72 Å, where O had 1 Ge at 1.71 Å and 2 Ca at 2.25 to 2.57 Å. At a charge of −1, it has 2 Ca at 2.13 to 2.35 Å and 1 O at 2.57 Å, where O had 1 Ge at 1.71 Å and 2 Ca at 2.25 to 2.57 Å (of which 1 Ca is now 3.28 Å away and 1 Ge is now 3.00 Å away), and lies 1.6 Å off the site.", "HSE06 often makes so wide a gap too narrow, by a few tenths of an eV or, in the widest, by over 2 eV, so levels may lie further from one edge or both than is given, and one just inside the true gap may be missed.", "The remaining notes are on the crystal's structure and ground state.", "The crystal lies 21 meV per atom above another structure of this formula, one from the Materials Project in space group I4_1/a."], "on_the_method": {"known_error": "Twenty donors' levels were 0.13 eV from measured ones on average, but the eight deeper than 0.1 eV were 0.3 off and the worst 1.2."}}, "run_times": {"this_property": ["Our DFT code, r²SCAN single point (30 atoms, 24 k-points): 34 s on 4 vCPUs (Intel Xeon).", "Our DFT code, HSE06 single point with band energies (30 atoms, 18 k-points, bands at 3 k-points): 4.2 min on 16 vCPUs (Intel Xeon).", "Our DFT code, r²SCAN single point with band energies (30 atoms, 60 k-points, bands at 4 k-points): 9 s on 16 vCPUs (AMD EPYC).", "Our DFT code, r²SCAN DFPT Γ-point phonons, permittivity and Born charges with their ground state (30 atoms, 24 k-points, further k-points of its own for the field's response): 79 s on 16 vCPUs (AMD EPYC).", "pydefect, finite-size charge corrections, 14 runs: 2 to 4 s each on 4 vCPUs (AMD EPYC), summing to 36 s.", "Its runs, timed or not, include those on the perfect crystal, and the semilocal search for the defect's structures."]}}